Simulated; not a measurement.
{"formula": "Li2SrYF8", "space_group": "I-4", "property": "Bader charges", "method": {"name": "r²SCAN, with Bader's analysis of the density", "program": "our DFT code", "known_error": "In our tests on over 100 crystals, our DFT code's and VASP's mean charges of an element differed by 0.01 e in the median, and by about 0.3 e at most, in perchlorates, where our DFT code's match a calculation with all the electrons."}, "notes": ["A Bader charge is not an oxidation state: in a salt it's usually smaller, and in an alloy it also counts how the atoms share the space.", "Our own script averages the atoms' charges, and gives any maximum of the density on a bond between two like atoms of a non-metal or metalloid to those atoms.", "Electrons between the atoms, as in an electride, count as an atom's unless the density has a maximum there.", "The remaining notes are on the crystal's structure and ground state.", "r²SCAN can give a metal moments that are too large, or that the real one lacks, and can choose the wrong order."], "caution": "The crystal's structure or ground state is in some doubt; see the notes after the results.", "structure": {"cell": {"a": 5.226, "c": 11.35}, "sites": [["Li", "2a", 0, 0, 0], ["Li", "2c", 0, 0.5, 0.25], ["Sr", "2b", 0, 0, 0.5], ["Y", "2d", 0, 0.5, 0.75], ["F", "8g", 0.1306, 0.2744, 0.9122], ["F", "8g", 0.1634, 0.779, 0.321]], "relaxed_in": "r²SCAN", "starting_structure": "a calculated one from the Alexandria database"}, "values": {"mean_charges_e": {"Li": 0.92, "Sr": 1.73, "Y": 2.41, "F": -0.75}, "mean_basin_volumes_Å3": {"Li": 3.0, "Sr": 15.8, "Y": 11.6, "F": 15.2}}, "ground_state": {"method": "r²SCAN", "program": "our DFT code", "energy_above_hull_meV_per_atom": 92, "magnetic_order": "ferromagnetic", "kind_of_order_is_decided_in_this_method": false}, "notes_on_the_results": {"notes": ["The remaining notes are on the crystal's structure and ground state.", "The magnetic order is undecided, since a rougher run with opposed spins, which are slight within the atomic spheres, ended near or below parallel spins and wasn't followed up.", "The ground state's Fermi level lies less than 0.1 eV below a gap of about 8.5 eV, with 1 hole between them for every 12 atoms. The crystal's carriers and moments are those of holes in its anions' p bands. A functional without exact exchange spreads such holes too far, and so can a hybrid on the same symmetric structure. A real crystal would probably trap them, on single anions or in bonds between two, and not be a magnetic metal."]}, "run_times": {"this_property": ["Our DFT code, r²SCAN single point with Bader charges (12 atoms, 600 k-points, spin-polarised): 55 s on 16 vCPUs (Intel Xeon)."]}}